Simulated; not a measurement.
{"formula": "Bi2CuS4", "space_group": "Pnma", "property": "plasma frequency and Fermi velocity", "method": {"name": "r²SCAN+rVV10", "program": "The DFT code and BoltzTraP2 26.3.1", "known_error": "In our tests on 28 metals, its plasma frequencies missed the measured ones by 13% in the median and were mostly too high, most of all in the magnets Fe and FeSn, at 1.7 and 2.6 times the measured."}, "notes": ["BoltzTraP2 interpolated the bands from 384 irreducible k-points. The sums over the Fermi surface are at 300 K, without spin–orbit coupling. The plasma frequency is Drude's, unscreened. All electrons are taken to have one mean free path λ, which isn't calculated. Correlations that make electrons heavier are left out."], "structure": {"cell": {"a": 12.861, "b": 4.023, "c": 13.498}, "sites": [["Bi", "4c", 0.1162, 0.25, 0.069], ["Bi", "4c", 0.1198, 0.25, 0.6822], ["Cu", "4c", 0.1512, 0.25, 0.3768], ["S", "4c", 0.0239, 0.25, 0.874], ["S", "4c", 0.2348, 0.25, 0.2384], ["S", "4c", 0.2423, 0.25, 0.5149], ["S", "4c", 0.4868, 0.25, 0.0941]], "relaxed_in": "r²SCAN+rVV10", "starting_structure": "a calculated one from the Alexandria database"}, "values": {"plasma_frequency_eV": 1.26, "rms_fermi_velocity_1e5_m_per_s": 1.58, "resistivity_times_mean_free_path_1e-16_ohm_m2": 52.1, "lowest_plasma_frequency_eV": 0.99, "highest_plasma_frequency_eV": 1.59, "resistivity_times_mean_free_path_along_best_axis_1e-16_ohm_m2": 34.3, "resistivity_times_mean_free_path_along_worst_axis_1e-16_ohm_m2": 77.1}, "ground_state": {"method": "r²SCAN+rVV10", "program": "dft", "energy_above_hull_meV_per_atom": 128, "magnetic_order": "none"}, "notes_on_the_results": {"notes": ["The plasma frequency is 1.59 eV along b, 1.13 along a and 0.99 along c, with a root mean square of 1.26. On their own k-mesh, these sums have 0.61 states per eV and atom at the Fermi level.", "The resistivity times λ is 34.3 × 10⁻¹⁶ Ω m² along b, 64.7 along a and 77.1 along c, with a harmonic mean of 52.1.", "The remaining notes are on the crystal's structure and ground state.", "The ground state's Fermi level lies about 0.5 eV below a gap of about 1.2 eV, with 4 holes between them for every 28 atoms."]}, "run_times": {"this_property": ["r²SCAN+rVV10 single point with band energies, 7 runs (28 atoms, 90 k-points): from 22 s (bands at 28 k-points) to 81 s (bands at 320 k-points) on 16 vCPUs, summing to 7.0 min.", "BoltzTraP2, band interpolation and Boltzmann transport, 4 runs (28 atoms, 10 bands): from 2 s (28 irreducible k-points) to 3 s (384 irreducible k-points) on 4 vCPUs (Intel Xeon), summing to 9 s.", "Together these used 1.9 vCPU-hours."]}}